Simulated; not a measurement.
{"material": "Pb(001) on W₂B(101) (CuAl₂ structure)", "family": "metal films on borides", "design": {"metal": "Pb(001)", "substrate": "W2B(101)"}, "interface": "Pb(001) on W₂B(101) (CuAl₂ structure)", "metal_structure": "fcc", "model": "A clean film on a clean face, at 0 K. It is strained to a common cell with at least six of its atoms to a layer, and never to a smaller one or a multiple of that, even where the two lattices match, so it usually meets the face at many different sites. The work of adhesion is the work to part them, or twice the metal's surface energy if that is less. The contact angle follows from it by the Young–Dupré equation.", "method": "r²SCAN+rVV10 with PAW at 450 eV, in the DFT code. The learned potential PET-MAD searched for the face's reconstruction and the film's placing, and DFT relaxed the lowest that it found, with the ceramic's lower half held and the film's outer layers rigid. There is no dipole correction. Each material's crystal and surface energy, and an insulator's band edges, were calculated once beforehand, and aren't among this design's timed runs.", "check_against_measurements": {"summary": "The work of adhesion was compared with published wetting, mostly read at second hand (Samsonov 1973, Passerone 2006 and 2007, and others). Nearly all is of liquid drops, whose works were divided by 0.78, the median ratio of the liquids' measured tensions to the calculated surface energies. On 18 pairs, changes were 1.21 J/m² off, against 1.36 for predicting none. All 18 were calculated to wet fully, though 13 were measured at over 90°, perhaps on oxidised faces. Each value is then twice the metal's surface energy, whatever the substrate. With one disputed pair, Cu on TiB₂, the method is no better than predicting no change. The height is unchecked. Those pairs are all on TiB₂, ZrB₂ and HfB₂, so the other borides are unchecked, as are films of Sb, Bi and compounds.", "properties": {"work of adhesion": {"bar": "missed, with an error in a change of 1.21 J/m² where at most 0.45 was allowed, and 55% of signs right where 80% were needed", "least_change_taken_as_resolved": "1.3 J/m²"}}}, "caution": "Some of these results are doubtful; see the notes after them.", "work_of_adhesion_J_per_m2": 0.93, "work_to_part_J_per_m2": 2.24, "work_to_part_before_sides_relax_J_per_m2": 2.79, "work_to_part_by_PET_MAD_J_per_m2": 1.73, "given_back_as_sides_relax_J_per_m2": {"film": 0.42, "ceramic": 0.14}, "contact_angle_degrees": 0, "metal_surface_energy_J_per_m2": 0.47, "ceramic_surface_energy_mean_of_both_faces_J_per_m2": 3.9, "first_layer_above_highest_ceramic_atom_angstrom": 1.95, "first_layer_to_nearest_ceramic_atom": {"Pb–W": {"least_angstrom": 2.86, "mean_angstrom": 2.93, "film_atoms": 8, "film_atoms_near_the_least": 8, "near_means_within_angstrom": 0.35}, "Pb–B": {"least_angstrom": 2.52, "mean_angstrom": 2.96, "film_atoms": 8, "film_atoms_near_the_least": 4, "near_means_within_angstrom": 0.35}}, "in_the_top_angstrom_of_a_cell_of_the_bare_face": "2 W and 1 B", "area_angstrom2": 101.4, "film_principal_strains": [0.0426, -0.0096], "angle_as_laid_between_film_shortest_in_plane_bond_and_face_shortest_repeat_degrees": 37.2, "k_mesh": [4, 2, 1], "crystals": ["W₂B is indexed in I4/mcm, with a = 5.551 Å, c = 4.748 Å, as DFT relaxed it. It started from the Crystallography Open Database's entry 1511333, which PET-MAD relaxed first."], "structure_relaxed_by_PET_MAD": {"cell_angstrom": [[-5.816, 4.42, 0.0], [-11.304, -8.839, 0.0], [0.0, 0.0, 30.181]], "elements": ["W", "W", "W", "W", "W", "B", "B", "B", "B", "B", "W", "W", "W", "W", "W", "W", "W", "W", "W", "W", "B", "B", "B", "B", "B", "W", "W", "W", "W", "W", "W", "W", "W", "W", "W", "B", "B", "B", "B", "B", "W", "W", "W", "W", "W", "W", "W", "W", "W", "W", "B", "B", "B", "B", "B", "W", "W", "W", "W", "W", "W", "W", "W", "W", "W", "B", "B", "B", "B", "B", "W", "W", "W", "W", "W", "W", "W", "W", "W", "W", "B", "B", "B", "B", "B", "W", "W", "W", "W", "W", "Pb", "Pb", "Pb", "Pb", "Pb", "Pb", "Pb", "Pb", "Pb", "Pb", "Pb", "Pb", "Pb", "Pb", "Pb", "Pb", "Pb", "Pb", "Pb", "Pb", "Pb", "Pb", "Pb", "Pb", "Pb", "Pb", "Pb", "Pb", "Pb", "Pb", "Pb", "Pb"], "positions_angstrom": [[-10.026, -0.586, 5.5], [-5.439, -0.586, 5.5], [-0.852, -0.586, 5.5], [-13.385, -5.006, 5.5], [-8.797, -5.006, 5.5], [-12.243, -1.138, 5.567], [-7.656, -1.138, 5.567], [-3.068, -1.138, 5.567], [-15.601, -5.557, 5.567], [-11.014, -5.557, 5.567], [-11.164, -3.251, 5.92], [-6.576, -3.251, 5.92], [-7.805, 1.168, 5.92], [-3.218, 1.168, 5.92], [-9.935, -7.671, 5.92], [-8.857, -2.546, 7.037], [-4.27, -2.546, 7.037], [-5.499, 1.873, 7.037], [-12.216, -6.966, 7.037], [-13.444, -2.546, 7.037], [-7.681, -4.597, 7.468], [-8.91, -0.177, 7.468], [-4.323, -0.177, 7.468], [-16.856, -4.597, 7.468], [-12.269, -4.597, 7.468], [-11.193, -0.774, 7.722], [-6.605, -0.774, 7.722], [-2.018, -0.774, 7.722], [-14.551, -5.193, 7.722], [-9.964, -5.193, 7.722], [-11.18, -3.137, 8.917], [-6.592, -3.137, 8.917], [-7.821, 1.282, 8.917], [-3.234, 1.282, 8.917], [-9.951, -7.557, 8.917], [-8.888, -3.704, 9.205], [-10.117, 0.716, 9.205], [-5.53, 0.716, 9.205], [-0.942, 0.716, 9.205], [-13.475, -3.704, 9.205], [-8.964, -1.344, 9.494], [-4.377, -1.344, 9.494], [-5.606, 3.076, 9.494], [-12.322, -5.764, 9.494], [-7.735, -5.764, 9.494], [-11.262, -0.733, 10.739], [-6.678, -0.737, 10.755], [-2.094, -0.741, 10.753], [-14.628, -5.164, 10.753], [-10.033, -5.156, 10.738], [-10.076, -2.812, 10.984], [-5.48, -2.823, 10.978], [-6.709, 1.597, 10.978], [-2.12, 1.597, 10.965], [-14.658, -2.818, 10.977], [-12.377, -3.352, 11.318], [-7.787, -3.343, 11.329], [-9.017, 1.081, 11.332], [-4.43, 1.078, 11.333], [-11.146, -7.77, 11.329], [-9.069, -1.294, 12.513], [-4.504, -1.3, 12.517], [-5.73, 3.117, 12.526], [-12.44, -5.716, 12.504], [-7.832, -5.718, 12.5], [-11.384, -1.837, 12.853], [-6.834, -1.816, 12.931], [-8.07, 2.617, 12.948], [-3.492, 2.609, 12.953], [-10.182, -6.241, 12.883], [-10.141, -3.893, 13.12], [-5.571, -3.897, 13.146], [-6.805, 0.553, 13.156], [-2.223, 0.561, 13.138], [-14.748, -3.883, 13.134], [-12.445, -3.298, 14.359], [-7.872, -3.331, 14.407], [-9.115, 1.116, 14.4], [-4.535, 1.082, 14.414], [-11.244, -7.718, 14.374], [-12.463, -1.005, 14.51], [-7.878, -0.998, 14.453], [-3.272, -0.988, 14.383], [-4.501, 3.428, 14.418], [-11.223, -5.433, 14.43], [-10.17, -1.566, 14.822], [-5.601, -1.517, 14.869], [-6.83, 3.029, 14.888], [-13.502, -5.925, 14.864], [-8.924, -5.907, 14.802], [-3.393, -1.206, 16.934], [-6.815, 0.65, 16.549], [-8.049, -2.111, 17.21], [-10.524, -4.109, 16.593], [-12.169, -7.825, 17.129], [-5.463, -4.037, 16.622], [-14.182, -3.54, 16.762], [-15.514, -6.342, 17.07], [-0.149, -1.013, 19.729], [-2.983, 1.124, 19.802], [-5.115, -1.777, 19.81], [-7.091, -4.543, 19.538], [-9.358, -7.095, 19.676], [-7.991, 0.62, 19.656], [-10.254, -2.206, 19.804], [-12.255, -4.888, 19.507], [-2.682, -1.399, 22.204], [-5.59, 0.811, 22.204], [-7.689, -1.952, 22.204], [-9.788, -4.714, 22.204], [-11.887, -7.476, 22.204], [-4.781, -4.161, 22.204], [-12.696, -2.504, 22.204], [-14.795, -5.266, 22.204], [-0.178, -1.123, 24.681], [-3.086, 1.087, 24.681], [-5.185, -1.675, 24.681], [-7.284, -4.438, 24.681], [-9.383, -7.2, 24.681], [-8.093, 0.534, 24.681], [-10.192, -2.228, 24.681], [-12.291, -4.99, 24.681]]}, "structure_relaxed_by_DFT": {"cell_angstrom": [[-5.816, 4.42, 0.0], [-11.304, -8.839, 0.0], [0.0, 0.0, 30.181]], "elements": ["W", "W", "W", "W", "W", "B", "B", "B", "B", "B", "W", "W", "W", "W", "W", "W", "W", "W", "W", "W", "B", "B", "B", "B", "B", "W", "W", "W", "W", "W", "W", "W", "W", "W", "W", "B", "B", "B", "B", "B", "W", "W", "W", "W", "W", "W", "W", "W", "W", "W", "B", "B", "B", "B", "B", "W", "W", "W", "W", "W", "W", "W", "W", "W", "W", "B", "B", "B", "B", "B", "W", "W", "W", "W", "W", "W", "W", "W", "W", "W", "B", "B", "B", "B", "B", "W", "W", "W", "W", "W", "Pb", "Pb", "Pb", "Pb", "Pb", "Pb", "Pb", "Pb", "Pb", "Pb", "Pb", "Pb", "Pb", "Pb", "Pb", "Pb", "Pb", "Pb", "Pb", "Pb", "Pb", "Pb", "Pb", "Pb", "Pb", "Pb", "Pb", "Pb", "Pb", "Pb", "Pb", "Pb"], "positions_angstrom": [[-10.026, -0.586, 5.5], [-5.439, -0.586, 5.5], [-0.852, -0.586, 5.5], [-13.385, -5.006, 5.5], [-8.797, -5.006, 5.5], [-12.243, -1.138, 5.567], [-7.656, -1.138, 5.567], [-3.068, -1.138, 5.567], [-15.601, -5.557, 5.567], [-11.014, -5.557, 5.567], [-11.164, -3.251, 5.92], [-6.576, -3.251, 5.92], [-7.805, 1.168, 5.92], [-3.218, 1.168, 5.92], [-9.935, -7.671, 5.92], [-8.857, -2.546, 7.037], [-4.27, -2.546, 7.037], [-5.499, 1.873, 7.037], [-12.216, -6.966, 7.037], [-13.444, -2.546, 7.037], [-7.681, -4.597, 7.468], [-8.91, -0.177, 7.468], [-4.323, -0.177, 7.468], [-16.856, -4.597, 7.468], [-12.269, -4.597, 7.468], [-11.193, -0.774, 7.722], [-6.605, -0.774, 7.722], [-2.018, -0.774, 7.722], [-14.551, -5.193, 7.722], [-9.964, -5.193, 7.722], [-11.18, -3.137, 8.917], [-6.592, -3.137, 8.917], [-7.821, 1.282, 8.917], [-3.234, 1.282, 8.917], [-9.951, -7.557, 8.917], [-8.888, -3.704, 9.205], [-10.117, 0.716, 9.205], [-5.53, 0.716, 9.205], [-0.942, 0.716, 9.205], [-13.475, -3.704, 9.205], [-8.964, -1.344, 9.494], [-4.377, -1.344, 9.494], [-5.606, 3.076, 9.494], [-12.322, -5.764, 9.494], [-7.735, -5.764, 9.494], [-11.258, -0.728, 10.747], [-6.673, -0.729, 10.753], [-2.091, -0.73, 10.754], [-14.622, -5.152, 10.748], [-10.032, -5.151, 10.738], [-10.07, -2.817, 10.963], [-5.481, -2.817, 10.971], [-6.709, 1.597, 10.96], [-2.118, 1.6, 10.959], [-14.656, -2.817, 10.972], [-12.379, -3.322, 11.314], [-7.791, -3.321, 11.316], [-9.023, 1.104, 11.326], [-4.429, 1.1, 11.328], [-11.146, -7.743, 11.313], [-9.062, -1.293, 12.485], [-4.492, -1.292, 12.5], [-5.728, 3.123, 12.492], [-12.427, -5.71, 12.475], [-7.829, -5.71, 12.488], [-11.4, -1.795, 12.895], [-6.826, -1.796, 12.915], [-8.06, 2.631, 12.936], [-3.477, 2.637, 12.933], [-10.172, -6.209, 12.885], [-10.13, -3.865, 13.1], [-5.567, -3.87, 13.13], [-6.791, 0.567, 13.132], [-2.215, 0.58, 13.119], [-14.74, -3.868, 13.12], [-12.438, -3.32, 14.336], [-7.855, -3.327, 14.383], [-9.104, 1.076, 14.367], [-4.515, 1.094, 14.38], [-11.219, -7.718, 14.34], [-12.436, -1.022, 14.495], [-7.86, -1.008, 14.44], [-3.253, -1.003, 14.379], [-4.503, 3.427, 14.411], [-11.198, -5.437, 14.423], [-10.147, -1.508, 14.813], [-5.59, -1.466, 14.854], [-6.809, 3.057, 14.852], [-13.487, -5.876, 14.84], [-8.921, -5.902, 14.804], [-3.341, -1.141, 16.892], [-6.745, 0.727, 16.503], [-8.024, -2.013, 17.149], [-10.426, -4.025, 16.507], [-12.14, -7.711, 17.061], [-5.434, -3.967, 16.572], [-14.088, -3.482, 16.757], [-15.371, -6.312, 17.02], [-0.262, -1.023, 19.505], [-3.074, 1.118, 19.763], [-5.223, -1.716, 19.613], [-7.247, -4.47, 19.444], [-9.453, -7.12, 19.588], [-8.219, 0.675, 19.572], [-10.395, -2.182, 19.613], [-12.246, -5.006, 19.318], [-2.713, -1.39, 21.941], [-5.621, 0.82, 21.941], [-7.72, -1.943, 21.941], [-9.819, -4.705, 21.941], [-11.918, -7.467, 21.941], [-4.812, -4.152, 21.941], [-12.727, -2.495, 21.941], [-14.826, -5.257, 21.941], [-0.21, -1.114, 24.418], [-3.118, 1.096, 24.418], [-5.217, -1.666, 24.418], [-7.316, -4.429, 24.418], [-9.415, -7.191, 24.418], [-8.125, 0.543, 24.418], [-10.224, -2.219, 24.418], [-12.323, -4.981, 24.418]]}, "work_of_adhesion_is_capped": "The calculated work to part is larger than the metal's own work of cohesion, so the work of adhesion is the latter. The work to part is the interface's, and a margin of under about 0.1 J/m² doesn't settle which would break first.", "notes_on_the_results": {"warnings": ["The first layer's atoms have moved sideways against one another by 0.7 Å in rms, so that layer has turned or rearranged under the rest of the film, and the results are for that structure. In PET-MAD this placing takes 1.73 J/m² to part, against a median of 1.73 for all 16."]}, "run_times": ["search of a film's placings with PET-MAD (122 atoms): 123 s on 16 vCPUs (AMD EPYC).", "r²SCAN+rVV10 relaxation of a slab, 5 runs (32 to 122 atoms): 48 to 927 s each on 16 vCPUs (AMD EPYC, Intel Xeon)."]}